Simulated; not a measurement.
{"formula": "Pd13Si2", "space_group": "P-1", "property": "relaxed structure and formation energy", "method": {"name": "r²SCAN", "program": "dft", "known_error": "On alloys and other crystals with few anions or none in our tests, it missed measured formation enthalpies by 0.05 eV per atom and volumes by 1.5% on average. Its competing phases and elements may have used one too. Put on one zero, their energies agreed within 0.13 meV per atom in nine of ten, but about one magnetic run in fifty ended in another state."}, "notes": ["A learned potential took the relaxation's first steps, and DFT finished it. No distortion of lower symmetry was looked for, except any that an order of spins or orbitals brings, so the crystal may be unstable against one.", "The hull is built from a list of measured and predicted phases of these elements, in the same method. Most of those were relaxed by a learned potential and then loosely by DFT, which in a few left the potential's cell as it was.", "In our tests the cohesive energies of 22 transition metals missed by 0.4 eV per atom on average, and a compound carries its elements' errors in proportion.", "The states at the Fermi level are averaged over about 0.1 eV.", "A label such as Pd1 counts that element's sites, in the structure's order.", "The formation energy is relative to fcc Pd (ferromagnetic in r²SCAN, unlike the real metal; the moments lower it by about 10 meV per atom) and diamond Si.", "Our list of phases has no other structure of this formula, so none was compared."], "structure": {"cell": {"a": 5.011, "b": 6.467, "c": 7.448, "alpha": 68.97, "beta": 79.75, "gamma": 81.07}, "sites": [["Pd", "1a", 0, 0, 0], ["Pd", "2i", 0.0469, 0.4291, 0.698], ["Pd", "2i", 0.2324, 0.1763, 0.2182], ["Pd", "2i", 0.2489, 0.5978, 0.9467], ["Pd", "2i", 0.2483, 0.0018, 0.6319], ["Pd", "2i", 0.456, 0.3814, 0.3972], ["Pd", "2i", 0.487, 0.7998, 0.1461], ["Si", "2i", 0.1761, 0.7834, 0.4293]], "relaxed_in": "r²SCAN", "before_relaxation": {"source": "a calculated one from the Alexandria database", "space_group": "P-1", "cell": {"a": 5.053, "b": 6.529, "c": 7.518, "alpha": 69.24, "beta": 79.2, "gamma": 80.93}, "sites": [["Pd", "1a", 0, 0, 0], ["Pd", "2i", 0.0466, 0.4263, 0.6981], ["Pd", "2i", 0.228, 0.177, 0.2206], ["Pd", "2i", 0.2487, 0.5973, 0.9466], ["Pd", "2i", 0.2538, 0.0026, 0.6348], ["Pd", "2i", 0.4563, 0.3816, 0.3974], ["Pd", "2i", 0.4846, 0.7995, 0.1467], ["Si", "2i", 0.1712, 0.7845, 0.4348]]}}, "values": {"formation_energy_eV_per_atom": -0.298, "energy_above_hull_meV_per_atom": 33, "cohesive_energy_eV_per_atom": 4.47, "band_gap_eV": 0.0, "states_at_fermi_level_per_eV_per_atom": 0.53, "unenhanced_sommerfeld_coefficient_mJ_per_K2_per_mol_of_atoms": 1.26, "density_g_per_cm3": 10.84, "volume_Å3_per_atom": 14.71, "magnetic_order": "none", "dimensions_of_bonding": 3, "is_polar": false, "nearest_neighbours_Å": {"Pd–Si": 2.34, "Pd–Pd": 2.65}, "neighbours": {"Pd1 and Pd4": "12 Pd at 2.69 to 3.03 Å", "Pd2 and Pd5": "2 Si at 2.37 to 2.53 Å and 10 Pd at 2.69 to 3.00 Å", "Pd3": "2 Si at 2.49 and 3.09 Å and 11 Pd at 2.66 to 3.03 Å", "Pd6": "2 Si at 2.34 and 2.82 Å and 9 Pd at 2.65 to 2.83 Å", "Pd7": "1 Si at 2.37 Å and 10 Pd at 2.69 to 3.00 Å", "Si": "9 Pd at 2.34 to 3.09 Å"}, "shortest_distances_of_other_pairs_Å": {"Si–Si": 3.46}, "lowest_mixture_of_other_formulas": [{"formula": "Pd9Si2", "space_group": "Pnma", "share_of_atoms": 0.733, "formation_energy_eV_per_atom": -0.451, "structure_is_from": "the Materials Project"}, {"formula": "Pd", "share_of_atoms": 0.267}], "energy_above_that_mixture_meV_per_atom": 33}, "notes_on_the_results": {"notes": ["The relaxed crystal is itself among the listed phases, one from Alexandria.", "No lower state came from starting with parallel or opposed spins."]}, "run_times": {"relaxation_and_ground_state": ["The learned potential PET-MAD, first guess at the structure, which DFT may not use (15 atoms): 14 s on 4 vCPUs (AMD EPYC).", "r²SCAN single point (15 atoms, 45 k-points, spin-polarised): 29 s on 4 vCPUs (AMD EPYC).", "r²SCAN single point, 13 runs: from 10 s (15 atoms, 180 k-points, light settings) to 66 s (30 atoms, 100 k-points, spin-polarised, light settings) on 16 vCPUs (AMD EPYC), summing to 6.6 min.", "r²SCAN relaxation (15 atoms, 180 k-points, 6 steps): 35 s on 16 vCPUs (AMD EPYC).", "r²SCAN single point with band energies (15 atoms, 216 k-points, bands at 504 k-points): 43 s on 16 vCPUs (AMD EPYC).", "Together these used 2.1 vCPU-hours."]}}